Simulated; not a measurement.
{"formula": "Sr2ZnN2", "space_group": "I4/mmm", "property": "point defect", "of": {"defect": "Zn on N's site"}, "method": {"name": "DD-RSH-CAM supercell at one k-point, with the atoms held where r²SCAN left them after a search in PBEsol, and corrected for its size", "program": "VASP 6.6.1, with our DFT code for the band gap and the permittivities, and pydefect 0.10.1 for the correction", "known_error": "This sort of defect wasn't checked systematically, but donors' levels deeper than 0.1 eV were 0.4 eV from measured ones on average, and anion vacancies' 0.2 eV."}, "notes": ["Charges from +1 to −3 were calculated, in a supercell of 60 atoms whose images lie 10.9 Å apart. There, at one mean-value k-point, away from Γ, VASP relaxed twelve defect structures with PBEsol, and then, with r²SCAN, the best at each charge that the defect held. A relaxation stops, often at its first step in the second functional, once it is predicted to gain under 4 meV more in the first or 8 meV in the second, and that gain is counted. One that runs out of steps may have up to 50 meV left. The size correction (after Kumagai and Oba) uses a static permittivity of 15.4.", "VASP then ran DD-RSH-CAM on four of the defect's structures and on the perfect cell, with the atoms held. Those are the states that were stable in r²SCAN or might become so, and the hybrid hasn't tested any other charge. The valence-band top is the perfect cell's highest level, moved by r²SCAN's step from its k-point to the true top, and the gap of 2.0 eV is DD-RSH-CAM's by our DFT code. DD-RSH-CAM's share of exact exchange falls from 100% at short range to 18% at long range, which is the inverse of the crystal's electronic permittivity, and is half way between at 0.4 Å.", "Each charge's spin was chosen at a k-point that splits degenerate levels, and in PBEsol unless another came close there, so a higher one may be the true one. Only the nearest neighbours are listed, so longer bonds may be left out.", "The remaining notes are on the crystal's structure and ground state.", "The gap in r²SCAN is typically 20 to 30% too narrow, by our tests."], "caution": "Some of these results are doubtful; see the notes after them.", "structure": {"cell": {"a": 3.853, "c": 12.773}, "sites": [["Sr", "4e", 0, 0, 0.3415], ["Zn", "2a", 0, 0, 0], ["N", "4e", 0, 0, 0.1425]], "relaxed_in": "r²SCAN", "starting_structure": "a measured one from the Crystallography Open Database"}, "values": {"host_band_gap_eV": 1.99, "stable_charges": [1, 0, -1], "transition_levels": [{"charges": "+1/0", "above_valence_band_eV": 1.54, "below_conduction_band_eV": 0.45}, {"charges": "0/-1", "above_valence_band_eV": 1.75, "below_conduction_band_eV": 0.23}]}, "ground_state": {"method": "r²SCAN", "program": "our DFT code", "energy_above_hull_meV_per_atom": 0, "magnetic_order": "none"}, "notes_on_the_results": {"notes": ["As the Fermi level rises through the gap, the defect's charge goes from +1 to 0, then −1. (+1/0) lies 1.54 eV above the valence-band top and 0.45 eV below the conduction-band bottom. (0/−1) lies 1.75 eV above the valence-band top and 0.23 eV below the conduction-band bottom.", "Counting from the valence-band top, the study from r²SCAN's energies, in HSE06's gap of 1.7 eV, has (+1/0) at 1.29 eV; (0/−1) at 1.56 eV. That puts (+1/0) 0.38 eV and (0/−1) 0.11 eV below HSE06's conduction-band bottom.", "At a charge of −1, with two unpaired electrons and 58% of the atoms' spin on two Zn and five N, it has 1 Zn at 2.22 Å and 5 Sr at 2.90 to 2.93 Å, where N had 1 Zn at 1.82 Å and 5 Sr at 2.54 to 2.73 Å. At a charge of 0, with one unpaired electron and 60% of the atoms' spin on two Zn and three N, it has 1 Zn at 2.24 Å and 5 Sr at 2.90 to 2.94 Å, where N had 1 Zn at 1.82 Å and 5 Sr at 2.54 to 2.73 Å. At a charge of +1, it has 1 Zn at 2.30 Å and 5 Sr at 2.87 to 2.95 Å, where N had 1 Zn at 1.82 Å and 5 Sr at 2.54 to 2.73 Å.", "The charge 0 is stable by only 0.10 eV, which is within this method's error, so it may not be stable at all."]}, "run_times": {"this_property": ["Our DFT code, r²SCAN DFPT permittivity and Born charges with their ground state (5 atoms, 243 k-points, further k-points of its own for the field's response): 24 s on 4 vCPUs (AMD EPYC).", "Our DFT code, RPA@r²SCAN dielectric matrix at one q-point with its ground state (5 atoms, 9 k-points, 851 empty bands, 150 eV screening cutoff): 10 s on 4 vCPUs (AMD EPYC).", "Our DFT code, DD-RSH-CAM single point (5 atoms, 147 k-points): 19 s on 16 vCPUs (AMD EPYC).", "Our DFT code, DD-RSH-CAM's screened stand-in single point with band energies (5 atoms, 147 k-points, bands at 3 k-points): 32 s on 16 vCPUs (AMD EPYC).", "Our DFT code, r²SCAN single point (5 atoms, 100 k-points): 5 s on 4 vCPUs (AMD EPYC).", "Our DFT code, HSE06 single point with band energies (5 atoms, 147 k-points, bands at 3 k-points): 39 s on 16 vCPUs (AMD EPYC).", "Our DFT code, r²SCAN single point with band energies (5 atoms, 243 k-points, bands at 4 k-points): 7 s on 4 vCPUs (AMD EPYC).", "Our DFT code, r²SCAN DFPT Γ-point phonons, permittivity and Born charges with their ground state (5 atoms, 243 k-points, further k-points of its own for the field's response): 18 s on 16 vCPUs (AMD EPYC).", "pydefect, finite-size charge corrections, 17 runs: 2 to 3 s each on 4 vCPUs, summing to 38 s.", "Its runs, timed or not, include those on the perfect crystal, and the semilocal search for the defect's structures."]}}